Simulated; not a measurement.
{"formula": "K2Ta3Cl9", "space_group": "C2/m", "property": "band gap", "method": {"name": "HSE06, without phonons or spin–orbit coupling, but for the values that name the coupling", "program": "dft", "known_error": "We have no test on such crystals, and in our tests on other compounds of early transition metals HSE06 was usually wider than the measured gap, mostly an edge of absorption, by 0.4 to 1.0 eV."}, "notes": ["The change that spin–orbit coupling makes to the gap is from HSE06 made self-consistent with it.", "Coordinates of k are in the reciprocal axes of the conventional cell."], "structure": {"cell": {"a": 10.077, "b": 16.228, "c": 9.381, "beta": 115.63}, "sites": [["K", "8j", 0.1031, 0.1606, 0.3206], ["Ta", "4i", 0.3853, 0, 0.1341], ["Ta", "8j", 0.1359, 0.4115, 0.1417], ["Cl", "4g", 0, 0.2874, 0], ["Cl", "4i", 0.1717, 0, 0.6622], ["Cl", "4i", 0.2389, 0, 0.2992], ["Cl", "8j", 0.0257, 0.3934, 0.3274], ["Cl", "8j", 0.1905, 0.2017, 0.6752], ["Cl", "8j", 0.2003, 0.107, 0.9905]], "relaxed_in": "r²SCAN+rVV10", "starting_structure": "a measured one from the Crystallography Open Database"}, "values": {"band_gap_eV": 1.88, "gap_type": "indirect", "valence_top_at": "zone-boundary point k = (0, 0, 0.5)", "conduction_bottom_at": "Γ", "least_direct_gap_eV": 1.91, "least_direct_gap_at": "Γ", "band_gap_with_spin_orbit_eV": 1.78, "least_direct_gap_with_spin_orbit_eV": 1.81}, "ground_state": {"method": "r²SCAN+rVV10", "program": "dft", "energy_above_hull_meV_per_atom": 0, "band_gap_eV": 1.45, "band_gap_with_spin_orbit_eV": 1.35, "magnetic_order": "none"}, "run_times": {"this_property": ["HSE06 single point with band energies (28 atoms, 3×3×3 k-mesh, bands at 6 k-points): 53 s on 32 vCPUs (AMD EPYC).", "HSE06 single point with band energies (28 atoms, 5 k-points, bands at 1 k-point): 29 s on 16 vCPUs (AMD EPYC).", "HSE06+SOC single point with band energies (28 atoms, 5 k-points, bands at 1 k-point): 1.9 min on 32 vCPUs (AMD EPYC).", "Together these used 98 vCPU-minutes."]}}